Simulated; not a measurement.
{"property": "capture of carriers at a defect's level", "host": "crystalline InGaZnO₄, with Ga and Zn ordered in rows", "formula": "InGaZnO4", "space_group": "P2/m", "defect": "an interstitial O next to an interstitial O", "symbol": "O_i–O_i", "level": "(+1/0)", "series": ["Capture at the levels of O_i–O_i in crystalline InGaZnO₄, with Ga and Zn ordered in rows", "Capture at the (+1/0) level of O_i in crystalline InGaZnO₄, with Ga and Zn ordered in rows, alone and with a neighbouring defect"], "method": "Every value is calculated by DFT, and not measured, in our plane-wave PAW DFT code. Each is under its method's name: the screened hybrid HSE06; DD-r²SCAN, which is r²SCAN with a share of 1/ε∞ = 0.247 of unscreened exact exchange; the middle-range hybrid HISS; or plain r²SCAN, whose gap is too narrow. The cell has 168 sites, on r²SCAN's lattice, with one mean-value k-point and smooth cutoffs centred on 510 eV (HSE06 and HISS) and 540 eV (DD-r²SCAN and r²SCAN). Each charge's start came from a search of many sites, shapes and spins in r²SCAN and HSE06, on an earlier build. HSE06 relaxed those starts. To find two states that a downhill path joins, one charge's structure is then given the other charge and relaxed. Each method relaxed both states at those spins, and followed each along the line through the minima, with closed shells kept unpolarised. Lower electronic states were searched for at both minima's structures, and not at the other points. The points take a looser SCF tolerance than the default, which moved a test's energy by under 0.2 meV. Where the carrier leaves its orbital on the defect, the difference of the two curves is extended as a straight line. Levels have Kumagai and Oba's correction (Phys. Rev. B 89, 195205), and count from that method's own band edges. The ions beyond the cell are added, as a second vibration that a point charge displaces, to the relaxation energies, Huang–Rhys factors, light, barriers and cross-sections. Cross-sections follow Alkauskas, Yan and Van de Walle (Phys. Rev. B 90, 075202), on each method's anharmonic curves. All take HSE06's electron–phonon coupling with the bands within 26 meV of the edge, uncorrected for the cell's charge, and a point charge's Sommerfeld factor at HSE06's harmonic mean mass. That analysis is by our own code. There is no spin–orbit coupling, dispersion term, vibrational entropy or narrowing of the gap by vibrations.", "lab_check": {"result": "This kind missed most of the marks that were set before it was compared with measurements. Only its levels passed. The figures are HSE06's, mostly for Si, Ge and GaN, and no gate oxide or silicon nitride was checked.", "levels": "Passed in HSE06 and DD-r²SCAN, and missed in the other two. 55 of 57 were found, and missed by 0.13 eV on average (10% of the gap), and by up to 0.67. DD-r²SCAN's missed by 0.13, HISS's by 0.18 and r²SCAN's by 0.28. Differences within a host missed by 0.14 eV, which is 90% of their mean size, though those over 0.2 eV had the right sign in 93% of pairs. The only three in oxides (Ga₂O₃ and ZnO) were all about 0.4 eV too shallow (34 to 71% of their depth). HSE06's gaps of GaN and AlN are 8% too narrow, and the other hybrids' 5 to 16% too wide. Oxides' gaps may be further off.", "relaxation_energies": "Missed. 20 were too large by 0.17 eV on average (53% of the measured mean), as an offset and not a factor, and the other hybrids' were larger still. In GaN about 0.07 eV of that comes from how the measured ones are defined. Changes within a host were good to 28%, and those over 0.1 eV had the right sign in 96% of pairs. Ten phonon energies were 37% too low, largely as they leave out the ions beyond the cell.", "light": "Missed. All 16 energies were too low, by 0.45 eV on average (17%; DD-r²SCAN's missed by 12% and HISS's by 11%) and by up to 1.3 in ZnO, though changes over 0.2 eV within a host all had the right sign. Ten widths in GaN were within 11% on average, but their order was unreliable.", "cross_sections": "Missed badly. 30 of 44 got a value. The 16 that release under three times their relaxation energy were off by a median factor of 10, and by up to 10⁵. The other 14 were off by a median factor of about 6,000, and by up to 10¹⁰ or more, nearly all too low, as were all 7 at attractive centres.", "barriers": "Missed. The cross-sections' own had a value for only 11, which missed by 0.02 eV on average, or as much as their size. Of the 16 classical barriers on the curves, 8 were under 0.1 eV, and the rest were 0.12 to 2.3 eV. So a high barrier or a small cross-section here doesn't show that the real capture is slow."}, "known_error": "A random sample, of 69 levels of 25 defects, was repeated in HSE06 in a cell about twice as large, at one k-point. In gaps over 2 eV the levels moved by 0.3% of the gap on average, the relaxation energies by 1.5% of their mean and the barriers by 5% of theirs. In narrower gaps those were 1.3%, 7% and 27%, the last mostly in a few cases. Cross-sections typically moved under twofold, but at worst by over 10⁵ (in Ge). By the later, fuller set of those repeats, about one in nine distances between the minima, and one in seven Huang–Rhys factors, moved by 10% or more. Searching 26 crossings in all coordinates changed their barriers by about 20% of their mean, and lowered 5 by over 0.1 eV. In a small cell, VASP's HSE06 repeated 172 sums of the two relaxation energies to 0.3% of their mean in the wider gaps, and to 0.5% in the narrower. In one more it ended in another electronic state, and was 55% higher. A barrier that rests on an extended curve is rough. Searching 61 defects again, with three times the random moves, found a lower state at 7 of their 183 stable charges (4%).", "definitions": "Q is the mass-weighted distance along the straight line from the higher charge's minimum (x = 0) to the lower's (x = 1). A charge's relaxation energy is its energy at the other's structure above its own minimum. Its phonon energy is from the cell's curvature along Q about that minimum, and its Huang–Rhys factor counts the phonons in its relaxation. A barrier on the curves is the least classical energy at which the two states meet, with the carrier at its band's edge. Tunnelling or a crossing off the line can make a real activation energy far lower, and a repulsive centre's field adds to it. Marcus's is (released − λ)²/4λ, for the mean relaxation energy λ, where the two are within twofold. A capture is inverted if it releases more than the final charge's relaxation energy. Light's energies are vertical ones, between the level and that band's edge. They're given where they lie in the gap and both charges keep the carrier on the defect, and don't show that it glows. A width is at half height, for a Gaussian. It takes one vibration along the line for all those in the cell, and so is narrower than they would give wherever soft and stiff ones both take part. A cross-section is for direct capture by many phonons alone, into one final structure, and is the coefficient over √(3kT/m), with the density-of-states mass. It leaves out capture through excited or hydrogen-like states, other vibrations, Auger capture and light, so a real one can be far larger. The carrier is taken to be in its band, though many oxides trap holes by themselves. A host's atom between the sites, with an empty site beside it, has sometimes just swung aside by about 1 Å, with its bonds whole. A small v is a vacancy.", "notes_with_values_in_HSE06_unless_they_name_another_method": ["Some of these results are doubtful; see the notes after them."], "band_gap_eV": {"HSE06": 3.02, "DD-r²SCAN": 4.08, "HISS": 4.04, "r²SCAN": 1.79}, "level_above_valence_band_eV": {"HSE06": 0.74, "DD-r²SCAN": 1.23, "HISS": 1.16, "r²SCAN": -0.04}, "distance_between_the_minima_u½Å": {"HSE06": 4.77, "DD-r²SCAN": 4.81, "HISS": 5.1, "r²SCAN": 4.11}, "longest_move_of_an_atom_Å": {"HSE06": 0.68, "DD-r²SCAN": 0.67, "HISS": 0.69, "r²SCAN": 0.63}, "part_of_each_relaxation_energy_from_ions_beyond_the_cell_eV": 0.26, "states": [{"charge": 1, "net_spin_μB": 1, "structure_in_HSE06": "One O lies 0.88 Å from a 4-fold site of O, with 1 O at 1.41 Å, 1 Zn at 1.96 Å and 1 Ga at 1.97 Å. One O lies 0.86 Å from a 4-fold site of O, with 1 O at 1.31 Å and 1 Ga at 1.91 Å. Those two atoms are 2.44 Å apart. Of the host's other atoms, these have drawn apart: Ga–O from 1.89 to 2.79 Å and Zn–O from 1.98 to 2.70 Å.", "relaxation_is_a_rough_one_from_an_extended_curve_in": "HSE06 and r²SCAN", "relaxation_energy_eV": {"HSE06": 1.12, "DD-r²SCAN": 1.22, "HISS": 1.39, "r²SCAN": 0.68}, "phonon_energy_meV": {"HSE06": 21, "DD-r²SCAN": 21, "HISS": 21, "r²SCAN": 21}, "Huang_Rhys_factor": {"HSE06": 45.0, "DD-r²SCAN": 49.0, "HISS": 57.0, "r²SCAN": 24.0}}, {"charge": 0, "net_spin_μB": 0, "structure_in_HSE06": "One O lies 0.85 Å from a 4-fold site of O, with 1 O at 1.42 Å, 1 Zn at 1.93 Å and 1 Ga at 1.97 Å. One O lies 0.97 Å from a 4-fold site of O, with 1 O at 1.43 Å, 1 Ga at 1.87 Å and 1 In at 2.24 Å. Those two atoms are 2.52 Å apart. Of the host's other atoms, these have drawn apart: Ga–O from 1.89 to 2.92 Å and Zn–O from 1.98 to 2.70 Å.", "relaxation_energy_eV": {"HSE06": 1.76, "DD-r²SCAN": 1.92, "HISS": 2.04, "r²SCAN": 1.19}, "phonon_energy_meV": {"HSE06": 34, "DD-r²SCAN": 34, "HISS": 35, "r²SCAN": 32}, "Huang_Rhys_factor": {"HSE06": 48.0, "DD-r²SCAN": 52.0, "HISS": 55.0, "r²SCAN": 33.0}}], "electron_capture": {"reaction": "O_i–O_i(+1) + e⁻ → O_i–O_i(0)", "centre": "attractive", "energy_released_eV": {"HSE06": 2.28, "DD-r²SCAN": 2.85, "HISS": 2.89, "r²SCAN": 1.83}, "Marcus's_barrier_eV": {"HSE06": 0.12, "DD-r²SCAN": 0.26, "HISS": 0.2, "r²SCAN": 0.21}, "emitted_light_eV": {"HSE06": 0.52, "DD-r²SCAN": 0.93, "HISS": 0.85, "r²SCAN": 0.64}, "its_width_at_0_K_eV": {"HSE06": 0.41, "DD-r²SCAN": 0.43, "HISS": 0.42, "r²SCAN": 0.38}, "absorbed_light_that_frees_the_carrier_eV": {"DD-r²SCAN": 4.07}, "doubts_on_the_cross_section": "In HSE06 the curves cross close to the minimum at which the coupling was taken, where a coupling that is linear in the move vanishes, so the cross-section may be off tenfold or more, mostly by being too small. An attractive centre often captures much faster through its hydrogen-like states.", "direct_multiphonon_cross_section_at_300_K_cm²": {"HSE06": 8.3e-17, "DD-r²SCAN": 7.8e-19, "HISS": 1.6e-18, "r²SCAN": 9.9e-18}, "its_range_among_the_hybrids_in_decades": 2.0, "in_HSE06": {"coupling_eV_per_u½Å": 0.017, "coupling_taken_at": "O_i–O_i(+1)", "Sommerfeld_factor_at_300_K": 6.9, "coefficient_at_300_K_cm³_per_s": 1.9e-09, "cross_section_cm²": {"150 K": 6.2e-17, "450 K": 1.1e-16}, "its_activation_energy_near_300_K_eV": 0.02}}, "hole_capture": {"reaction": "O_i–O_i(0) + h⁺ → O_i–O_i(+1)", "centre": "neutral", "energy_released_eV": {"HSE06": 0.74, "DD-r²SCAN": 1.23, "HISS": 1.16, "r²SCAN": -0.04}, "barrier_rests_on_an_extended_curve_in": "HSE06, DD-r²SCAN, HISS and r²SCAN", "barrier_on_the_curves_eV": {"HSE06": 0.05, "DD-r²SCAN": 0.0, "HISS": 0.02}, "Marcus's_barrier_eV": {"HSE06": 0.09, "DD-r²SCAN": 0.02, "HISS": 0.05, "r²SCAN": 0.25}, "absorbed_light_that_frees_the_carrier_eV": {"HSE06": 2.5, "DD-r²SCAN": 3.15, "HISS": 3.2, "r²SCAN": 1.15}, "direct_multiphonon_cross_section_at_300_K_cm²": {"HSE06": 7.6e-16, "DD-r²SCAN": 4.7e-15, "HISS": 2.1e-15, "r²SCAN": 3e-19}, "its_range_among_the_hybrids_in_decades": 0.8, "in_HSE06": {"coupling_eV_per_u½Å": 0.0072, "coupling_taken_at": "O_i–O_i(+1)", "Sommerfeld_factor_at_300_K": 1.0, "coefficient_at_300_K_cm³_per_s": 6.2e-09, "cross_section_cm²": {"150 K": 6.3e-16, "450 K": 8.4e-16}, "its_activation_energy_near_300_K_eV": 0.01}}, "agreement_between_methods": {"the_level_lies": {"in the gap's lower half": "HSE06, DD-r²SCAN and HISS", "outside the gap": "r²SCAN"}, "the_lower_barrier_on_the_curves_is": {"the hole's": "HSE06, DD-r²SCAN and HISS", "neither, within 0.05 eV or both too high": "r²SCAN"}, "the_electron's_capture_is": {"inverted": "HSE06, DD-r²SCAN, HISS and r²SCAN"}, "the_hole's_capture_is": {"not inverted": "HSE06, HISS and r²SCAN", "inverted": "DD-r²SCAN"}, "range_of_λ_among_the_hybrids_as_percent_of_its_mean": 17}, "atoms_in_HSE06": {"orbital_that_takes_the_carrier": "By Löwdin's projections at x = 0.5 and one k-point, which can make like atoms differ, it has 34% on O3 (mostly p), 33% on O1 (mostly p) and 10% on O2 (mostly p), and 1% on the half of the atoms that is furthest from the defect.", "bonds_and_near_distances_that_change_most_Å_from_+1_to_0": ["O3–In1 2.818 → 2.238", "O3–Zn2 2.093 → 2.510", "Zn2–O1 2.299 → 1.989", "O3–Ga2 2.088 → 1.872", "O9–In1 2.268 → 2.392", "O3–O1 1.308 → 1.428"], "columns": "atom | place at x = 0, in Å from the defect's middle | move to x = 1, in Å | moments at x = 0 and 1, in μB | Bader charges likewise", "nearest_atoms": ["O1 | 0.07 -1.03 0.64 | -0.07 0.07 0.13 | 0.35 0.00 | -0.47 -0.73", "O2 | -0.07 1.03 -0.64 | -0.13 0.04 -0.04 | 0.07 0.00 | -0.67 -0.71", "O3 | -0.54 -0.07 1.27 | 0.51 0.23 0.38 | 0.44 0.00 | -0.40 -0.72", "O4 | 0.00 2.07 -1.60 | -0.02 0.02 -0.06 | 0.02 0.00 | -0.72 -0.74", "Ga1 | 1.91 -1.37 1.01 | -0.10 -0.03 -0.03 | 0.01 0.00 | 1.98 2.00", "Zn1 | -0.06 -0.63 -1.69 | 0.00 0.02 0.07 | 0.01 0.00 | 1.36 1.36", "Ga2 | -0.04 1.95 1.10 | -0.03 -0.01 -0.02 | 0.01 0.00 | 1.99 2.01", "Zn2 | -2.13 -1.43 1.16 | 0.21 0.04 -0.10 | 0.00 0.00 | 1.36 1.37", "O5 | 1.75 -1.25 -1.22 | -0.01 -0.02 0.00 | 0.01 0.00 | -1.33 -1.34", "O6 | 1.58 2.69 0.60 | -0.02 0.01 -0.04 | 0.00 0.00 | -1.33 -1.33", "Ga3 | 1.75 2.77 -1.55 | -0.02 0.00 0.03 | 0.00 0.00 | 2.00 2.00", "Zn3 | -1.87 2.77 -1.64 | -0.01 0.02 0.02 | 0.00 0.00 | 1.37 1.38", "O7 | -1.65 2.78 0.72 | -0.03 0.03 -0.02 | 0.00 0.00 | -1.33 -1.33", "O8 | 1.75 -3.18 0.76 | -0.01 -0.05 -0.04 | 0.00 0.00 | -1.33 -1.34", "In1 | -0.03 -0.22 4.04 | 0.00 0.01 -0.18 | 0.00 0.00 | 1.99 2.01", "O9 | -0.01 1.77 2.95 | -0.03 0.24 0.03 | 0.00 0.00 | -1.32 -1.32"]}, "curves_in_HSE06": {"columns": "x | Q in u½Å | the cell's energy in eV above its own minimum, of O_i–O_i(+1) | of O_i–O_i(0). Brackets mark a point that the curve leaves out, as one charge's electrons are changing their state there or before it, and a dash one that wasn't obtained.", "points": ["-1.08 | -5.15 | 2.592 | 4.531", "-0.83 | -3.95 | 1.415 | 3.430", "-0.59 | -2.81 | 0.635 | 2.659", "-0.38 | -1.83 | 0.236 | 2.181", "0.00 | 0.00 | 0.000 | 1.504", "0.17 | 0.80 | 0.028 | 1.214", "0.33 | 1.59 | 0.101 | 0.903", "0.50 | 2.39 | 0.210 | 0.583", "0.67 | 3.18 | 0.362 | 0.292", "0.83 | 3.98 | 0.564 | 0.081", "1.00 | 4.77 | (0.789) | 0.000", "1.22 | 5.85 | (1.031) | 0.170", "1.42 | 6.77 | – | 0.612", "1.62 | 7.75 | – | 1.400", "1.85 | 8.81 | – | 2.584"]}, "host_crystal": {"primitive_cell_Å": ["6.6346 0.0248 0.0275", "-1.6479 2.8543 0.0000", "1.6985 0.9806 8.6074"], "supercell_matrix": [[-2, -3, 1], [0, 3, -1], [-1, -3, -1]], "nearest_image_Å": 13.2, "means_over_directions_in_r²SCAN": {"optical_permittivity": 4.05, "static_permittivity": 11.9, "mean_longitudinal_optical_phonon_meV": 70}, "masses_of_one_band_and_valley_in_HSE06": {"electron": {"density_of_states": 0.25, "harmonic_mean": 0.25}, "hole": {"density_of_states": 2.1, "harmonic_mean": 1.7}}}, "notes_on_the_results": {"notes_with_values_in_HSE06_unless_they_name_another_method": ["O_i–O_i(+1) is never the lowest charge (a negative U), by at least 0.02 eV: +2 and 0 are equal at 0.76 eV from the valence band's edge.", "In the search for starts this pair at +1 and 0 lay above its separated parts at every Fermi level, so there it isn't bound, and would last only while they can't move.", "In HSE06, DD-r²SCAN, HISS and r²SCAN an atom moves by over 0.6 Å, so one straight vibration describes the change only roughly.", "In DD-r²SCAN and HISS the carrier changes its orbital on the defect between the minima. The curves keep to one orbital, so barriers beyond that change are less sure.", "In r²SCAN the level lies outside the gap, so one of the two charges would give up its carrier to a band."]}, "run_times": ["HSE06 relaxation and search for lower electronic states in our DFT code, 3 runs (170 atoms): 23 to 50 s each on one H100.", "HSE06 in our DFT code: both charges' relaxations, the points of both curves, and the searches for lower electronic states (170 atoms): 248 s on one H100.", "HSE06 relaxation of the perfect supercell, and band edges in the primitive cell, in our DFT code (168 atoms): 20 s on one H200.", "HSE06 electron–phonon couplings with the band edges in our DFT code (170 atoms): 177 s on one H100.", "DD-r²SCAN in our DFT code: both charges' relaxations, the points of both curves, and the searches for lower electronic states (170 atoms): 316 s on one H100.", "DD-r²SCAN relaxation of the perfect supercell, and band edges in the primitive cell, in our DFT code (168 atoms): 27 s on one H200.", "HISS in our DFT code: both charges' relaxations, the points of both curves, and the searches for lower electronic states (170 atoms): 378 s on one H100.", "HISS relaxation of the perfect supercell, and band edges in the primitive cell, in our DFT code (168 atoms): 41 s on one H200.", "r²SCAN in our DFT code: both charges' relaxations, the points of both curves, and the searches for lower electronic states (170 atoms): 1,299 s on 32 vCPUs (AMD EPYC 9755).", "r²SCAN relaxation of the perfect supercell, and band edges in the primitive cell, in our DFT code (168 atoms): 18 s on 32 vCPUs (AMD EPYC)."]}